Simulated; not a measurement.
{"formula": "YScO3", "space_group": "P6_3cm", "property": "point defect", "of": {"defect": "O vacancy", "site": ["O", "6c", 0.3588, 0, 0.4392]}, "method": {"name": "r²SCAN supercell at one k-point, searched from several starting structures in PBEsol, corrected for its size, and set against HSE06's band edges", "program": "VASP 6.6.1, with our DFT code for the band edges and the permittivity, and pydefect 0.10.1 for the correction", "known_error": "Seven anion vacancies' levels were 0.6 eV from measured ones on average; formation energies were 0.5 eV off for Schottky and Frenkel pairs, nearly all in halides, and a like calculation of neutral oxygen vacancies was 0.8 eV off."}, "notes": ["The remaining notes are on the crystal's structure and ground state.", "The gap in r²SCAN is typically 20 to 30% too narrow, by our tests."], "caution": "Some of these results are doubtful; see the notes after them.", "values": {"host_band_gap_eV": 4.88, "stable_charges": [2, 1, 0], "further_charges_may_be_stable": true, "transition_levels": [{"charges": "+2/+1", "above_valence_band_eV": 3.33, "below_conduction_band_eV": 1.54}, {"charges": "+1/0", "above_valence_band_eV": 4.32, "below_conduction_band_eV": 0.56}], "formation_energy_with_fermi_level_at_valence_band_top_eV": {"+2": -7.02, "+1": -3.68, "0": 0.63}, "formation_energy_with_fermi_level_in_mid_gap_eV": -2.14, "growth_for_these_energies": {"favours_the_defect": "most", "chemical_potentials_from_elements_at_0_K_eV": {"O": -6.43}, "in_equilibrium_with": ["the phases into which the crystal would decompose, in its place", "elemental Sc", "solid Sc₂O₃ from the Materials Project"]}, "opposite_growth": {"chemical_potentials_from_elements_at_0_K_eV": {"O": -1.1}, "in_equilibrium_with": ["the phases into which the crystal would decompose, in its place", "O₂ gas at 1000 K and 1 bar"], "adds_to_formation_energy_eV": 5.33}, "unpaired_electrons": {"+2": 0, "+1": 1, "0": 0}, "capture_of_a_carrier": {"charge_before": 1, "captures": "hole", "zero_phonon_line_eV": 3.33, "relaxation_energy_eV": 1.06, "mean_phonon_energy_meV": 52, "huang_rhys_factor": 20.2, "classical_barrier_to_nonradiative_capture_eV": 1.22, "emission_peak_if_radiative_eV": 2.27, "emission_width_at_300_K_eV": 0.63}}, "structure": {"cell": {"a": 6.168, "c": 12.178}, "sites": [["Y", "2a", 0, 0, 0], ["Y", "4b", "1/3", "2/3", 0.0382], ["Sc", "6c", 0.3337, 0, 0.2726], ["O", "2a", 0, 0, 0.2979], ["O", "4b", "1/3", "2/3", 0.2532], ["O", "6c", 0.3081, 0, 0.105], ["O", "6c", 0.3588, 0, 0.4392]], "relaxed_in": "r²SCAN", "starting_structure": "a calculated one from the Materials Project"}, "ground_state": {"method": "r²SCAN", "program": "our DFT code", "energy_above_hull_meV_per_atom": 24, "magnetic_order": "none"}, "notes_on_the_results": {"notes": ["Charges from +2 to 0 were calculated, in a supercell of 90 atoms whose images lie 10.7 Å apart. There, at one mean-value k-point, away from Γ, VASP relaxed eight defect structures with PBEsol, and then, with r²SCAN, the best at each charge that the defect held. A relaxation stops, often at its first step in the second functional, once it is predicted to gain under 4 meV more in the first or 8 meV in the second, and that gain is counted. One that runs out of steps may have up to 50 meV left. The size correction (after Kumagai and Oba) uses a static permittivity of 13.2 to 19.0 by axis. Of three sites it is on the one that is lowest at a charge of +2, by 1.54 and 1.87 eV in PBEsol. Its other charges were started only there, and on another site its levels may differ. Of the four sites that O has, only three were calculated.", "Aligned by the mean electrostatic potential, HSE06's valence-band top lies 0.72 eV below r²SCAN's, and its conduction-band bottom 0.50 eV above r²SCAN's, whose gap is 3.66 eV with the supercell's settings. Unless it is said below, a deep level stays put while those edges move, so its depth changes by that edge's shift.", "At a charge of +2, its nearest Sc (at first 2.03 Å away) moves about 0.3 Å outwards, and its 3 nearest Y (at first 2.32 Å away) move about 0.2 Å outwards. At a charge of +1, with one unpaired electron and 70% of the atoms' spin on one Sc and three Y, its nearest Sc (at first 2.03 Å away) moves about 0.1 Å outwards, and its 3 nearest Y (at first 2.32 Å away) move about 0.1 Å outwards. At a charge of 0, its nearest Sc (at first 2.03 Å away) moves about 0.05 Å outwards, and its 3 nearest Y (at first 2.32 Å away) move about 0.05 Å outwards.", "These energies put the crystal 24 meV per atom above its competing phases of other formulas, which is within the functional's error, so it is taken as level with them, which narrows the chemical potentials' range or fixes them.", "At a charge of +1 the defect can capture a hole from the valence-band top, which frees 3.33 eV. The atoms then move, by 3.2 amu^½ Å in mass-weighted distance, and give 1.06 eV to phonons, so the emission peaks at 2.27 eV. Of that relaxation, 0.34 eV is the correction for the cell's size, mostly for the ions' polarisation beyond it. The motion and its forces are only those within the cell. By the forces that set off that motion, the phonons' mean energy is 52 meV, and so the Huang–Rhys factor is 20. That makes the band 0.55 eV wide at half its height in the cold, and 0.63 eV at 300 K. The two states' parabolas cross 1.2 eV up, which is the classical barrier to capture without light. Any error in HSE06's gap passes into these energies. Stiff modes rule the phonons' mean energy, so the Huang–Rhys factor is a lower bound. The hole is taken from its band's edge, though by this method it first traps itself in this crystal, by 0.38 eV, which would lower the zero-phonon line by as much. In our tests in GaN, this method's emission peaks were 0.15 to 0.9 eV too low.", "No run was made at a negative charge, since the search stops where PBEsol shows no level of the defect's own for more electrons, so such a state isn't ruled out.", "O₂ is taken as no richer than at 1000 K and 1 bar, and all else is at 0 K. With the Fermi level less than 3.68 eV above the valence-band top its energy is below zero, so it would form until it had pushed the Fermi level back.", "HSE06 often makes so wide a gap too narrow, by a few tenths of an eV or, in the widest, by over 2 eV, so levels may lie further from one edge or both than is given, and one just inside the true gap may be missed. The edges' error also passes into the formation energies of charged states, and of those with a shallow or localised carrier.", "The remaining notes are on the crystal's structure and ground state.", "Another structure of this formula, one from the Materials Project in space group Pnma, lies 9 meV per atom below the crystal."]}, "run_times": {"this_property": ["Our DFT code, r²SCAN single point (30 atoms, 32 k-points): 16 s on 4 vCPUs (AMD EPYC).", "Our DFT code, HSE06 single point with band energies (30 atoms, 18 k-points, bands at 1 k-point): 80 s on 16 vCPUs (AMD EPYC).", "Our DFT code, r²SCAN single point with band energies (30 atoms, 75 k-points, bands at 4 k-points): 20 s on 4 vCPUs (AMD EPYC).", "Our DFT code, r²SCAN DFPT Γ-point phonons, permittivity and Born charges with their ground state (30 atoms, 32 k-points, further k-points of its own for the field's response): 98 s on 16 vCPUs (AMD EPYC).", "pydefect, finite-size charge corrections, 10 runs: 2 to 3 s each on 4 vCPUs, summing to 26 s.", "Its runs, timed or not, include those on the perfect crystal, and any on an element, but not those behind its hull of competing phases."]}}